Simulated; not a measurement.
{"material": "amorphous Dy₀.₆Ga₀.₄O₁.₅ on 4H-SiC", "family": "amorphous insulators on GaN and silicon carbide", "design": {"channel": "4H-SiC", "host": "Dy", "guest": "Ga", "share": 0.4, "nitrogen": 0}, "what": "one cell of amorphous Dy₀.₆Ga₀.₄O₁.₅", "formula": "Dy25Ga17O63", "method": "Quenched from the melt with the learned potential PET-MAD, which also gave the vibrations, and relaxed with its cell in r²SCAN (our DFT code). The gap with vibrations is from one snapshot, so its difference from the gap at rest is noisy. A gap is at Γ. It passes over one filled level for every 20 anions, and up to as many empty ones that are spread over fewer than ten atoms. The optical permittivity is from r²SCAN in VASP.", "check_against_measurements": {"summary": "Barriers for holes were compared with 18 photoemission values from three groups, mostly of simple oxides on GaN. A change of insulator within one group's values was 0.63 eV off, against 1.03 eV for predicting no change, but among the metal oxides alone it was hardly better than predicting no change. Barriers for electrons failed the same check (1.6 eV off, no better than no change), and oxynitrides, the interface's own dipole and the other properties are unchecked.", "properties": {"barrier for holes": {"bar": "missed, with an error in a change of 0.63 eV, where 0.5 was allowed and predicting no change gives 1.03", "least_change_taken_as_resolved": "0.65 eV"}}, "failed": {"barrier for electrons": "an error in a change of 1.63 eV, against a bar of 0.50 and 1.60 for predicting no change"}}, "known_limit": "Against 12 measured cases on GaN and SiC, ten of this method's conduction edges were within about 0.8 eV, as often high as low. MgO's was about 3 eV too low, and that of an oxide of Al and Ti 1.5 eV too high. So a change in the barrier for electrons between insulators was no better than predicting none. Where our DFT code holds a lanthanide's 4f shell in the core, it uses pslibrary's PAW files with an added f projector. That projector was set by agreement with VASP, so a repeat in VASP isn't wholly independent.", "caveats": ["The learned potential treated Dy as Y. DFT has Dy with its 4f shell in the core, so the edges leave out any 4f levels.", "By our own rule, a cell is partly crystallised if its cations' strongest Bragg peak is over half a perfect crystal's. Glassy ones have 0.15 to 0.4 of it, and some lie between.", "The hybrid's gaps of these glasses can miss those of real films by about 2 eV either way. Silica's is 9.9 eV against a measured 8.9 (Afanas'ev and Stesmans, 2000), and MgO's barriers on GaN are 2.3 eV for holes and 0.1 for electrons, against a measured 1.2 and 2.8 (Supardan and colleagues, 2019)."], "quench_ps": 13.8, "partly_crystallised": false, "density_g_cm3": 7.187, "optical_permittivity_zz": 3.654, "gap_ev": {"r2scan": 3.514, "hse06": 4.567, "dielectric_dependent_pbe0": 5.526, "dielectric_dependent_pbe0_with_vibrations": 5.347}, "cations": {"Dy": {"anions_around": 6.68, "median_bond_angstrom": 2.305}, "Ga": {"anions_around": 4.235, "median_bond_angstrom": 1.863}}, "largest_force_left_ev_angstrom": 0.038, "structure_from_learned_potential": {"lattice_angstrom": [[11.366, 0.0, 0.0], [0.0, 11.366, 0.0], [0.0, 0.0, 11.366]], "sites_fractional": [["O", 0.1401, 0.4785, 0.3275], ["Dy", 0.5081, 0.5376, 0.2121], ["Dy", 0.5893, 0.8219, 0.849], ["Ga", 0.4342, 0.3331, 0.7168], ["Dy", 0.6676, 0.202, 0.5783], ["O", 0.3761, 0.5724, 0.0759], ["O", 0.2023, 0.7065, 0.5248], ["Dy", 0.5331, 0.5587, 0.6009], ["O", 0.0385, 0.9819, 0.24], ["O", 0.5816, 0.4563, 0.4218], ["Dy", 0.2303, 0.9834, 0.1921], ["O", 0.496, 0.1701, 0.6909], ["O", 0.7316, 0.0132, 0.5277], ["Dy", 0.6227, 0.1616, 0.8628], ["O", 0.0004, 0.4691, 0.8441], ["O", 0.3726, 0.6227, 0.3383], ["O", 0.1385, 0.0224, 0.0056], ["O", 0.1175, 0.5264, 0.0768], ["O", 0.1976, 0.1931, 0.1719], ["Dy", 0.8859, 0.9629, 0.3683], ["O", 0.006, 0.054, 0.7756], ["O", 0.3671, 0.9842, 0.0467], ["Dy", 0.016, 0.6626, 0.4839], ["O", 0.031, 0.2688, 0.6672], ["O", 0.5386, 0.3353, 0.1944], ["O", 0.8157, 0.1119, 0.2554], ["O", 0.0546, 0.6942, 0.2885], ["Ga", 0.2473, 0.2316, 0.3249], ["O", 0.3516, 0.3565, 0.3459], ["O", 0.5525, 0.0476, 0.1978], ["O", 0.4148, 0.7448, 0.8894], ["Dy", 0.0287, 0.6678, 0.8582], ["Ga", 0.7525, 0.4611, 0.4252], ["Ga", 0.2515, 0.6948, 0.6859], ["O", 0.4018, 0.6926, 0.6304], ["O", 0.5794, 0.7504, 0.504], ["O", 0.9098, 0.5132, 0.4157], ["O", 0.8179, 0.8663, 0.1956], ["Ga", 0.7843, 0.6721, 0.6752], ["O", 0.7361, 0.3483, 0.8802], ["Dy", 0.2716, 0.5048, 0.4572], ["Ga", 0.5069, 0.3275, 0.3581], ["O", 0.9588, 0.8352, 0.9403], ["O", 0.5967, 0.8335, 0.0629], ["O", 0.4736, 0.4735, 0.8353], ["O", 0.6771, 0.1926, 0.0529], ["Ga", 0.3784, 0.5855, 0.9134], ["Dy", 0.3767, 0.8037, 0.457], ["O", 0.901, 0.6343, 0.0924], ["Ga", 0.0032, 0.9894, 0.9235], ["Dy", 0.9977, 0.8028, 0.1415], ["Dy", 0.0175, 0.3488, 0.4837], ["O", 0.3396, 0.0965, 0.3169], ["O", 0.6354, 0.5418, 0.06], ["Dy", 0.2706, 0.1677, 0.9422], ["Ga", 0.4736, 0.9042, 0.138], ["O", 0.851, 0.785, 0.4495], ["Dy", 0.7385, 0.0097, 0.0897], ["O", 0.9252, 0.3541, 0.0769], ["O", 0.4574, 0.2088, 0.9713], ["Dy", 0.9239, 0.2422, 0.825], ["Ga", 0.5244, 0.1934, 0.1143], ["O", 0.6718, 0.9874, 0.9055], ["O", 0.1657, 0.2226, 0.4647], ["O", 0.6691, 0.6159, 0.7797], ["Ga", 0.8234, 0.2567, 0.3184], ["Dy", 0.1595, 0.406, 0.7385], ["O", 0.8976, 0.0939, 0.994], ["O", 0.9816, 0.2862, 0.2996], ["Dy", 0.8583, 0.9755, 0.6731], ["O", 0.0992, 0.2701, 0.9327], ["O", 0.1595, 0.7885, 0.7802], ["Dy", 0.267, 0.8707, 0.9205], ["Dy", 0.9762, 0.4975, 0.2279], ["Ga", 0.6376, 0.461, 0.8228], ["Dy", 0.229, 0.6326, 0.1934], ["Dy", 0.7294, 0.7004, 0.1199], ["Dy", 0.7309, 0.3779, 0.0751], ["O", 0.6028, 0.3757, 0.6792], ["O", 0.7303, 0.5838, 0.5438], ["O", 0.9855, 0.0024, 0.5314], ["Ga", 0.7133, 0.7089, 0.4238], ["Dy", 0.1352, 0.0879, 0.6105], ["O", 0.2917, 0.9785, 0.5674], ["O", 0.9414, 0.6801, 0.6859], ["Ga", 0.0497, 0.4148, 0.9894], ["O", 0.5205, 0.929, 0.7049], ["O", 0.3778, 0.4329, 0.6013], ["O", 0.5695, 0.1925, 0.4098], ["O", 0.6647, 0.6453, 0.2868], ["Dy", 0.0101, 0.1702, 0.1407], ["O", 0.7672, 0.4016, 0.2657], ["O", 0.7282, 0.8255, 0.6916], ["O", 0.8022, 0.3041, 0.4782], ["O", 0.2964, 0.2816, 0.7825], ["Ga", 0.3962, 0.0304, 0.6797], ["O", 0.188, 0.7953, 0.0898], ["O", 0.2924, 0.0321, 0.805], ["Ga", 0.4894, 0.0622, 0.3535], ["Ga", 0.6159, 0.8998, 0.572], ["O", 0.111, 0.4917, 0.5745], ["O", 0.2387, 0.5749, 0.8143], ["O", 0.5055, 0.9533, 0.4623], ["O", 0.7753, 0.1485, 0.7307], ["O", 0.3787, 0.8587, 0.2607]]}, "structure_after_r2scan": {"lattice_angstrom": [[11.618, -0.29, 0.312], [-0.29, 11.084, -0.277], [0.312, -0.277, 11.246]], "sites_fractional": [["O", 0.1416, 0.4846, 0.3538], ["Dy", 0.4855, 0.5224, 0.198], ["Dy", 0.5803, 0.8325, 0.8443], ["Ga", 0.4447, 0.3187, 0.7179], ["Dy", 0.6697, 0.2081, 0.5806], ["O", 0.3632, 0.5742, 0.0812], ["O", 0.1892, 0.7447, 0.4876], ["Dy", 0.527, 0.5536, 0.6255], ["O", 0.0294, 0.9769, 0.2333], ["O", 0.5978, 0.4437, 0.4576], ["Dy", 0.2212, 0.9759, 0.1912], ["O", 0.5056, 0.1578, 0.6971], ["O", 0.7295, 0.0202, 0.5236], ["Dy", 0.6324, 0.1897, 0.8633], ["O", 0.0016, 0.4483, 0.8499], ["O", 0.3748, 0.617, 0.3346], ["O", 0.1342, 0.0196, 0.0039], ["O", 0.1145, 0.5281, 0.1028], ["O", 0.2048, 0.1887, 0.1702], ["Dy", 0.8723, 0.9656, 0.3552], ["O", 0.0107, 0.0456, 0.7644], ["O", 0.3602, 0.9812, 0.0439], ["Dy", 0.0012, 0.7042, 0.4741], ["O", 0.0477, 0.2681, 0.6671], ["O", 0.5686, 0.3416, 0.2057], ["O", 0.8167, 0.1148, 0.2473], ["O", 0.0407, 0.6926, 0.2834], ["Ga", 0.2594, 0.2329, 0.3185], ["O", 0.3735, 0.3613, 0.3257], ["O", 0.5477, 0.0512, 0.1917], ["O", 0.4073, 0.7495, 0.8907], ["Dy", 0.0282, 0.6493, 0.8294], ["Ga", 0.7661, 0.46, 0.4498], ["Ga", 0.2178, 0.6813, 0.6332], ["O", 0.3672, 0.6486, 0.5899], ["O", 0.5673, 0.7389, 0.5141], ["O", 0.9219, 0.5222, 0.4436], ["O", 0.8138, 0.8674, 0.1755], ["Ga", 0.7769, 0.6852, 0.6811], ["O", 0.7377, 0.3715, 0.8905], ["Dy", 0.2896, 0.4924, 0.4602], ["Ga", 0.521, 0.331, 0.3678], ["O", 0.9756, 0.8155, 0.933], ["O", 0.5922, 0.8373, 0.0557], ["O", 0.4663, 0.4964, 0.8281], ["O", 0.6921, 0.2046, 0.0518], ["Ga", 0.3606, 0.5896, 0.9195], ["Dy", 0.3829, 0.7946, 0.4448], ["O", 0.8708, 0.6047, 0.1081], ["Ga", 0.0094, 0.9798, 0.9117], ["Dy", 0.9879, 0.7871, 0.1322], ["Dy", 0.0319, 0.3675, 0.4919], ["O", 0.3369, 0.0905, 0.3176], ["O", 0.6208, 0.5349, 0.0359], ["Dy", 0.2814, 0.1643, 0.9549], ["Ga", 0.4629, 0.9039, 0.1277], ["O", 0.8293, 0.783, 0.4231], ["Dy", 0.7361, 0.0154, 0.0777], ["O", 0.9345, 0.3436, 0.0795], ["O", 0.4671, 0.2222, 0.9833], ["Dy", 0.9344, 0.2472, 0.8333], ["Ga", 0.5404, 0.1993, 0.1165], ["O", 0.6662, 0.0037, 0.8955], ["O", 0.1796, 0.2447, 0.4635], ["O", 0.6649, 0.6359, 0.7959], ["Ga", 0.8362, 0.2596, 0.322], ["Dy", 0.1837, 0.3936, 0.7521], ["O", 0.9039, 0.0847, 0.9859], ["O", 0.993, 0.2861, 0.3076], ["Dy", 0.8526, 0.9896, 0.6667], ["O", 0.1151, 0.2699, 0.9371], ["O", 0.1642, 0.7694, 0.7595], ["Dy", 0.2552, 0.8576, 0.9144], ["Dy", 0.9795, 0.4944, 0.2435], ["Ga", 0.6253, 0.484, 0.8656], ["Dy", 0.2273, 0.6494, 0.2112], ["Dy", 0.7138, 0.7025, 0.1155], ["Dy", 0.7523, 0.4, 0.0852], ["O", 0.6046, 0.37, 0.7081], ["O", 0.7241, 0.5931, 0.5513], ["O", 0.9837, 0.9904, 0.5162], ["Ga", 0.6921, 0.6957, 0.4187], ["Dy", 0.1344, 0.0878, 0.5932], ["O", 0.3001, 0.9971, 0.5609], ["O", 0.9316, 0.6921, 0.6768], ["Ga", 0.0638, 0.4189, 0.9951], ["O", 0.5038, 0.9114, 0.69], ["O", 0.3868, 0.4047, 0.5993], ["O", 0.5594, 0.1906, 0.4232], ["O", 0.6378, 0.6376, 0.2768], ["Dy", 0.0177, 0.1648, 0.1337], ["O", 0.7861, 0.4082, 0.2836], ["O", 0.7224, 0.8388, 0.6848], ["O", 0.8156, 0.3037, 0.4877], ["O", 0.3114, 0.2718, 0.7952], ["Ga", 0.3942, 0.0267, 0.6841], ["O", 0.1791, 0.795, 0.0931], ["O", 0.2961, 0.0201, 0.8152], ["Ga", 0.4815, 0.0601, 0.354], ["Ga", 0.6114, 0.9012, 0.562], ["O", 0.1406, 0.5226, 0.6111], ["O", 0.2145, 0.5575, 0.8643], ["O", 0.525, 0.9339, 0.428], ["O", 0.7864, 0.1658, 0.7276], ["O", 0.3621, 0.8441, 0.2483]]}, "run_times": ["r²SCAN and HSE06 on the channel's crystal in our DFT code (8 atoms): 8 s on 16 vCPUs (Intel Xeon).", "melt, quench and vibrations of the glass with PET-MAD, 6 runs (105 atoms): 1,174 to 2,427 s each on 4 vCPUs (AMD EPYC, Intel Xeon).", "r²SCAN relaxation of the glass in our DFT code, 6 runs (105 atoms): 135 to 325 s each on 16 vCPUs (AMD EPYC, Intel Xeon).", "levels of the glass in our DFT code, once with HSE06 and twice with dielectric-dependent PBE0, 6 runs (105 atoms): 336 to 485 s each on 16 vCPUs (AMD EPYC, Intel Xeon).", "melt and quench of the insulator on the channel with PET-MAD, 10 runs (280 atoms): 1,109 to 2,265 s each on 16 vCPUs (AMD EPYC).", "r²SCAN relaxation of the stack in our DFT code, 10 runs (376 atoms): 251 to 474 s each on 16 vCPUs (AMD EPYC, Intel Xeon)."]}